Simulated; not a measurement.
{"formula": "BaZnSnS4", "space_group": "Fdd2", "property": "point defect", "of": {"defect": "Al on Sn's site", "site": ["Sn", "16b", 0.0701, 0.375, 0.2917]}, "method": {"name": "HSE06 supercell at one k-point, with the atoms held where r²SCAN+rVV10 left them after a search in PBEsol, and corrected for its size", "program": "VASP 6.6.1, with our DFT code for the band gap and the permittivities, and pydefect 0.10.1 for the correction"}, "notes": ["Charges from +1 to −1 were calculated, in a supercell of 56 atoms whose images lie 12.4 Å apart. There, at one mean-value k-point, away from Γ, VASP relaxed twelve defect structures with PBEsol, and then, with r²SCAN+rVV10, the best at each charge that the defect held. A relaxation stops, often at its first step in the second functional, once it is predicted to gain under 4 meV more in the first or 8 meV in the second, and that gain is counted. One that runs out of steps may have up to 50 meV left. The size correction (after Kumagai and Oba) uses a static permittivity of 7.5 to 9.1 by axis. Of two sites it is on the one that is lowest at a charge of −1, by 0.06 eV in PBEsol. Its other charges were started only there, and on another site its levels may differ.", "This Al has no valence electron left to give once the defect's charge is −1, so at +1 the further holes are on the host's atoms. Only the nearest neighbours are listed, so longer bonds may be left out.", "The remaining notes are on the crystal's structure and ground state.", "The gap in r²SCAN+rVV10 is typically 20 to 30% too narrow, by our tests."], "caution": "Some of these results are doubtful; see the notes after them.", "values": {"host_band_gap_eV": 3.42, "stable_charges": [1, -1], "transition_levels": [{"charges": "+1/-1", "above_valence_band_eV": 0.85, "below_conduction_band_eV": 2.57}]}, "structure": {"cell": {"a": 21.391, "b": 21.868, "c": 12.689}, "sites": [["Ba", "8a", 0, 0, 0.0034], ["Ba", "8a", 0, 0, 0.5], ["Ba", "16b", 0.001, 0.2482, 0.0019], ["Zn", "16b", 0.0723, 0.1253, 0.2143], ["Zn", "16b", 0.1115, 0.1246, 0.7501], ["Sn", "16b", 0.0701, 0.375, 0.2917], ["Sn", "16b", 0.1132, 0.3757, 0.752], ["S", "16b", 0.0277, 0.3759, 0.6327], ["S", "16b", 0.0327, 0.124, 0.8718], ["S", "16b", 0.0457, 0.1261, 0.3886], ["S", "16b", 0.0482, 0.3742, 0.1083], ["S", "16b", 0.1248, 0.4573, 0.3776], ["S", "16b", 0.1263, 0.4569, 0.8791], ["S", "16b", 0.125, 0.0431, 0.1294], ["S", "16b", 0.1245, 0.0432, 0.6266]], "relaxed_in": "r²SCAN+rVV10", "starting_structure": "a measured one from the Crystallography Open Database"}, "ground_state": {"method": "r²SCAN+rVV10", "program": "our DFT code", "energy_above_hull_meV_per_atom": 10, "magnetic_order": "none"}, "notes_on_the_results": {"notes": ["VASP then ran HSE06 on four of the defect's structures and on the perfect cell, with the atoms held. Those are the states that were stable in r²SCAN or might become so, and the hybrid hasn't tested any other charge. The valence-band top is the perfect cell's highest level, moved by r²SCAN's step from its k-point to the true top, and the gap of 3.4 eV is HSE06's by our DFT code. These values leave out spin–orbit coupling, which narrows the ground state's gap by 0.02 eV.", "As the Fermi level rises through the gap, the defect's charge goes from +1 to −1. (+1/−1) lies 0.85 eV above the valence-band top and 2.57 eV below the conduction-band bottom. It takes more than one electron at once (negative U), and there the charge 0 lies 0.26 eV higher.", "Counting from the valence-band top, the study from r²SCAN+rVV10's energies, in the same gap, has (+1/−1) at 0.73 eV.", "At a charge of −1, it has 4 S at 2.24 to 2.28 Å, where Sn had 4 S at 2.37 to 2.42 Å. At a charge of +1, it has 4 S at 2.17 to 2.43 Å, where Sn had 4 S at 2.37 to 2.42 Å, and lies 0.5 Å off the site, and 2 S atoms have moved 0.7 to 0.9 Å off their sites, and two S have formed a bond of 2.13 Å.", "HSE06 often makes so wide a gap too narrow, by a few tenths of an eV or, in the widest, by over 2 eV, so levels may lie further from one edge or both than is given, and one just inside the true gap may be missed."], "on_the_method": {"known_error": "Only two deep acceptors' levels were checked, which were 0.06 and 0.13 eV deeper than measured."}}, "run_times": {"this_property": ["Our DFT code, r²SCAN single point, 2 runs (56 atoms): 15 s (2×2×2 k-mesh) and 43 s (3×3×3 k-mesh) on 16 vCPUs (AMD EPYC).", "Our DFT code, r²SCAN single point with band energies, 2 runs (56 atoms, 2×2×2 k-mesh): 27 s (bands at 4 k-points) and 60 s (bands at 35 k-points) on 16 vCPUs (AMD EPYC).", "Our DFT code, HSE06 single point with band energies (56 atoms, 4 k-points, bands at 1 k-point): 11 min on 32 vCPUs (Intel Xeon).", "Our DFT code, r²SCAN single point with band energies (56 atoms, 3×3×3 k-mesh, bands at 4 k-points): 83 s on 16 vCPUs (Intel Xeon).", "Our DFT code, r²SCAN DFPT Γ-point phonons, permittivity and Born charges with their ground state (56 atoms, 16 k-points, further k-points of its own for the field's response): 20 min on 16 vCPUs (Intel Xeon).", "pydefect, finite-size charge corrections, 20 runs: 2 to 3 s each on 4 vCPUs, summing to 43 s.", "Its runs, timed or not, include those on the perfect crystal, and the semilocal search for the defect's structures."]}}